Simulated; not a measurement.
{"formula": "KPt2S3", "space_group": "R-3m", "property": "point defect", "of": {"defect": "O on S's site"}, "method": {"name": "r²SCAN supercell at one k-point, searched from several starting structures in PBEsol, corrected for its size, and set against HSE06's band edges", "program": "VASP 6.6.1, with our DFT code for the band edges and the permittivity, and pydefect 0.10.1 for the correction"}, "notes": ["Charges from +2 to −2 were calculated, in a supercell of 48 atoms whose images lie 10.4 Å apart. There, at one mean-value k-point, away from Γ, VASP relaxed 17 defect structures with PBEsol, and then, with r²SCAN, the best at each charge that the defect held. A relaxation stops, often at its first step in the second functional, once it is predicted to gain under 4 meV more in the first or 8 meV in the second, and that gain is counted. One that runs out of steps may have up to 50 meV left. The size correction (after Kumagai and Oba) uses a static permittivity of 5.4 to 13.2 by axis.", "O₂ is taken as no richer than at 1000 K and 1 bar, and all else is at 0 K.", "The remaining notes are on the crystal's structure and ground state.", "The gap in r²SCAN is typically 20 to 30% too narrow, by our tests."], "structure": {"cell": {"a": 7.087, "c": 19.208}, "sites": [["K", "6c", 0, 0, 0.194], ["Pt", "3a", 0, 0, 0], ["Pt", "9e", 0.5, 0, 0], ["S", "18h", 0.1704, 0.8296, 0.0613]], "relaxed_in": "r²SCAN", "starting_structure": "a measured one from the Crystallography Open Database"}, "values": {"host_band_gap_eV": 2.12, "stable_charges": [0, -1], "transition_levels": [{"charges": "0/-1", "above_valence_band_eV": 2.08, "below_conduction_band_eV": 0.04}], "formation_energy_with_fermi_level_at_valence_band_top_eV": {"0": 1.76, "-1": 3.84, "-2": 6.1}, "formation_energy_with_fermi_level_in_mid_gap_eV": 1.76, "growth_for_these_energies": {"favours_the_defect": "most", "chemical_potentials_from_elements_at_0_K_eV": {"O": -2.45, "S": -0.85}, "in_equilibrium_with": ["solid K₂Pt₅S₆ (structure by analogy)", "solid PtS from the Materials Project", "solid K₂SO₄ from the Materials Project"]}, "unpaired_electrons": {"0": 0, "-1": 1}}, "ground_state": {"method": "r²SCAN", "program": "our DFT code", "energy_above_hull_meV_per_atom": 0, "magnetic_order": "none"}, "notes_on_the_results": {"notes": ["Aligned by the mean electrostatic potential, HSE06's valence-band top lies 0.47 eV below r²SCAN's, and its conduction-band bottom 0.25 eV above r²SCAN's, whose gap is 1.40 eV with the supercell's settings. These values leave out spin–orbit coupling, which narrows the ground state's gap by 0.10 eV. Unless it is said below, a deep level stays put while those edges move, so its depth changes by that edge's shift.", "At a charge of 0, it has 3 Pt at 2.13 to 2.19 Å, where S had 3 Pt at 2.34 to 2.40 Å, and lies 0.3 Å off the site. At a charge of −1, with one unpaired electron and 66% of the atoms' spin on one Pt and one S, it has 3 Pt at 2.08 to 2.51 Å, where S had 3 Pt at 2.34 to 2.40 Å, and lies 0.3 Å off the site, and one K atom has moved 1.0 Å towards the defect's site.", "At a charge of −2 it or the atoms near it can rearrange, but the best such structure that was found misses being stable by 0.15 eV where it comes nearest: it has 2 Pt at 2.04 Å, where S had 3 Pt at 2.34 to 2.40 Å (of which 1 Pt is now 2.96 Å away), and lies 0.6 Å off the site, and one K atom has moved 1.1 Å towards the defect's site.", "The level (0/−1) lies inside r²SCAN's own conduction band, and would leave the gap if it moved with that edge to HSE06's. The level (0/−1) lies so near the conduction-band bottom that the charge −1 may not be stable. An electron that might trap itself beside it wasn't sought. Only the nearest neighbours are listed, so longer bonds may be left out."], "on_the_method": {"known_error": "This sort of defect wasn't checked systematically, but donors' levels deeper than 0.1 eV were 0.4 eV from measured ones on average, and anion vacancies' 0.6 eV; formation energies were 0.5 eV off for Schottky and Frenkel pairs, nearly all in halides, and a like calculation of neutral oxygen vacancies was 0.8 eV off."}}, "run_times": {"this_property": ["Our DFT code, r²SCAN single point (12 atoms, 50 k-points): 4 s on 4 vCPUs (Intel Xeon 6975P-C).", "Our DFT code, HSE06 single point (12 atoms, 4×4×4 k-mesh): 22 s on 16 vCPUs (AMD EPYC).", "Our DFT code, r²SCAN single point with band energies (12 atoms, 4×4×4 k-mesh, bands at 4 k-points): 9 s on 4 vCPUs (Intel Xeon).", "Our DFT code, r²SCAN DFPT Γ-point phonons, permittivity and Born charges with their ground state (12 atoms, 108 k-points, further k-points of its own for the field's response): 56 s on 16 vCPUs (AMD EPYC).", "pydefect, finite-size charge corrections, 16 runs: 1 to 2 s each on 4 vCPUs (AMD EPYC), summing to 24 s.", "Its runs, timed or not, include those on the perfect crystal, and any on an element, but not those behind its hull of competing phases."]}}